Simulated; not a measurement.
{"formula": "PuAsOSe2", "space_group": "Pccm", "property": "relaxed structure and formation energy", "method": {"name": "r²SCAN", "program": "dft", "known_error": "On layered and molecular crystals in our tests, it missed measured formation enthalpies by 0.09 eV per atom on average, and without dispersion forces made volumes 4% too large. Its competing phases and elements may have used any of our builds."}, "notes": ["A learned potential took the relaxation's first steps, and DFT finished it. No distortion of lower symmetry was looked for, except any that an order of spins or orbitals brings, so the crystal may be unstable against one.", "In our tests the cohesive energies of Th to Cm missed by up to 1 eV per atom.", "The density takes Pu's mass number as 244.", "The states at the Fermi level are averaged over about 0.1 eV.", "A label such as O1 counts that element's sites, in the structure's order.", "Our list of phases has no other structure of this formula, so none was compared.", "A partly filled 5f shell has several states in r²SCAN, and a calculation can end in one that is up to 0.1 eV per atom above the lowest, with another gap and another ranking of the magnetic orders. An order of the 5f electrons can distort a crystal far more here than it really does: in our tests it strained a cubic one by 3.5%.", "The moments on plutonium are the spins alone, without the orbital moment, which opposes the spin and is usually as large or larger. The real moments on plutonium, and their order, may be quite different, or they may vanish. With five 5f electrons plutonium's real moment is about 1 μB at most, and with six it is zero, so a larger spin here doesn't mean a larger real moment.", "Plutonium has no stable isotope, so this crystal is radioactive.", "r²SCAN puts the filled 5f levels of plutonium too high and the empty ones too low, which can close a gap, and then makes its magnetic order unreliable.", "r²SCAN can give a metal moments that are too large, or that the real one lacks, and can choose the wrong order."], "caution": "Some of these results are doubtful; see the notes after them.", "values": {"formation_energy_eV_per_atom": -1.607, "energy_above_hull_meV_per_atom": 38, "cohesive_energy_eV_per_atom": 4.41, "band_gap_eV": 0.0, "states_at_fermi_level_per_eV_per_atom": 0.5, "unenhanced_sommerfeld_coefficient_mJ_per_K2_per_mol_of_atoms": 1.18, "density_g_per_cm3": 7.66, "volume_Å3_per_atom": 21.36, "magnetic_order": "ferromagnetic", "kind_of_order_is_decided_in_this_method": false, "net_moment_μB_per_formula_unit": 4.71, "formation_energy_with_spin_orbit_eV_per_atom": -1.607, "band_gap_with_spin_orbit_eV": 0.0, "states_at_fermi_level_with_spin_orbit_per_eV_per_atom": 0.52, "dimensions_of_bonding": 2, "is_polar": false, "nearest_neighbours_Å": {"Pu–O": 2.34, "As–Se": 2.38}, "neighbours": {"Pu": "4 O (2 at 2.34 and 2 at 2.35 Å) and 4 Se (3 at 3.12 and 1 at 3.14 Å) [2 more Se at 3.84 to 3.92 Å]", "As": "4 Se (1 at 2.38, 1 at 2.44 and 2 at 2.81 Å, the nearest two 99° apart)", "O1": "4 Pu at 2.34 Å", "O2": "4 Pu at 2.35 Å", "Se1": "1 As at 2.44 Å and 4 Pu (3 at 3.12 and 1 at 3.14 Å)", "Se2": "3 As (1 at 2.38 and 2 at 2.81 Å)"}, "shortest_distances_of_other_pairs_Å": {"Pu–Pu": 3.74}, "lowest_mixture_of_other_formulas": [{"formula": "PuOSe", "space_group": "P4/nmm", "share_of_atoms": 0.6, "formation_energy_eV_per_atom": -2.662, "structure_is_by_analogy": true}, {"formula": "As4Se4", "space_group": "P2_1/c", "share_of_atoms": 0.4, "formation_energy_eV_per_atom": -0.12, "structure_is_from": "the Materials Project"}], "energy_above_that_mixture_meV_per_atom": 38}, "structure": {"cell": {"a": 5.631, "b": 13.526, "c": 5.608}, "sites": [["Pu", "4q", 0.2491, 0.0917, 0], ["As", "4q", 0.2936, 0.6283, 0], ["O", "2e", 0, 0, 0.25], ["O", "2f", 0.5, 0, 0.25], ["Se", "4q", 0.2522, 0.8075, 0], ["Se", "4q", 0.2843, 0.381, 0]], "relaxed_in": "r²SCAN", "before_relaxation": {"source": "a calculated one from the Alexandria database", "left_out_as_compressed": true, "compared_with": "the relaxed cell, which is over 3% larger"}}, "notes_on_the_results": {"notes": ["The values with spin–orbit coupling rest on a further run, with no atom moved and the spins started along c. All the others leave it out. With Pa to Cm we haven't tested the coupling's effect on the formation energy against measurement, and it can differ much between functionals and between programs. The coupling's change in the states at the Fermi level is only rough, above all near a band's edge, since its tetrahedra aren't corrected for the bands' curvature.", "The hull is built from a list of measured and predicted phases of these elements, in the same method. Most of those were relaxed by a learned potential and then loosely by DFT, which in a few left the potential's cell as it was. Where a further search of such a phase's structure and magnetic order ended lower and lowers the hull, that result counts.", "The crystal's relaxation began in space group P4/nmm with 10 atoms in the primitive cell, and didn't keep that symmetry.", "Through its 4 O and 4 Se, Pu shares faces with 4 Pu, edges with 4 Pu, and corners with 4 Pu and 4 As. Through its 4 Se, As shares edges with 2 As, and corners with 4 Pu and 2 As (As–Se–As 174°).", "The strongest bonds, judged by their lengths, form layers, and the shortest contact between those is As–Se at 3.35 Å.", "The formation energy is relative to distorted δ-Pu (not its usual form, antiferromagnetic in r²SCAN, unlike the real metal), black As (not its usual form), O₂ molecules and trigonal Se.", "The magnetic order is undecided, since an order that lay near or below parallel spins in rougher runs has no final run on this structure."]}, "run_times": {"relaxation_and_ground_state": ["The learned potential PET-OMat, first guess at the structure, which DFT may not use (10 atoms): 8 s on 4 vCPUs (AMD EPYC).", "r²SCAN single point, 11 runs (10 atoms, spin-polarised): from 38 s (64 k-points, light settings) to 2.5 min (243 k-points, light settings) on 4 vCPUs (Intel Xeon), summing to 15 min.", "r²SCAN single point, 8 runs (spin-polarised): from 22 s (20 atoms, 98 k-points, light settings) to 7.2 min (40 atoms, 64 k-points, light settings) on 16 vCPUs (Intel Xeon), summing to 26 min.", "r²SCAN single point (40 atoms, 64 k-points, spin-polarised, light settings): 36 min on 32 vCPUs (Intel Xeon).", "r²SCAN relaxation, 11 runs (spin-polarised): from 70 s (10 atoms, 196 k-points, 4 steps) to 99 min (40 atoms, 60 k-points, 20 steps) on 16 vCPUs (Intel Xeon), summing to 4.3 h.", "r²SCAN single point with band energies (20 atoms, 210 k-points, bands at 130 k-points, spin-polarised): 7.0 min on 16 vCPUs (Intel Xeon).", "r²SCAN single point with density of states (20 atoms, 75 k-points, 600-point k-mesh for the density of states, spin-polarised): 3.8 min on 16 vCPUs (Intel Xeon).", "r²SCAN+SOC single point with density of states (20 atoms, 75 k-points, 600-point k-mesh for the density of states): 33 min on 16 vCPUs (Intel Xeon).", "Together these used 108 vCPU-hours."]}}